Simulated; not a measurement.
{"material": "amorphous SiO₂/largely crystalline HfO₂ with an oxide layer of 50% Mg and 50% Po, at 10.9×10¹⁴ cations/cm²", "family": "thinner and thicker dipole layers between amorphous silica and largely crystalline hafnia", "design": {"dopant": "Mg", "codopant": "Po", "share": 50, "cations": 12}, "added_cations_1e14_per_cm2": {"Mg": 5.44, "Po": 5.44}, "method": "Learned potentials made this structure. NEP89 quenched the two films, and PET-MAD relaxed them, and then, with every mass set to 25 u, melted the middle of the stack at 5000 K, held it at 3200 K for 4.5 ps, cooled it to 1400 K in 9 ps and then to 100 K, and relaxed it. r²SCAN at 500 eV (PAW, Γ point, dipole correction) then relaxed it for up to 12 steps, towards 0.12 eV/Å. Atoms tagged 0 stayed where the potentials put them, and those tagged 2 moved as one body. The undoped stacks' and crystalline oxides' values were calculated beforehand in the DFT code, with the same PAW files. A threshold shift is the vacuum step of a blank, which is the same stack with a layer of HfO₂, less this stack's. The blank's layer has as many cations as this one. What HSE06 adds to the blank is taken from a blank with eight. No cell was tested for whether bonds still join the silica to the hafnia.", "check_against_measurements": "At this dose the method failed its check. With La, Al and Y, mean shifts from the blank were 0.37 V off, where predicting no shift gives 0.29, though the three came out in the measured order. From the stack with no layer, which wasn't the check's zero, they were 0.20 V off. The measured values were interpolated or scaled from other doses, and the other elements and quantities are unchecked at this one. Measured with Mg alone, in other stacks: −0.2 V (Ritzenthaler et al., ICICDT 2015) and −0.5 V (Sato et al., VLSI Symposium 2008), both at unknown doses. No measured shift was compared for Po.", "limits": "There is no silicon channel, gate metal or fixed charge, and the layer was put at the interface by hand. The potentials have no explicit long-range electrostatics. PET-MAD's energies favour large dipoles more than r²SCAN's do, so it probably exaggerates differences between layers. The slab's free faces can set its gap. The melt's height is fixed by an assumed volume for each oxide, which the added thickness mostly repeats.", "note": "This is one small glass. Its step scatters from glass to glass by 0.6 to 1.2 V, depending on the layer, so only the mean of many is a prediction. A state's shares are as the DFT code divides it among the atoms, and another division would give other shares.", "zero_of_the_shifts": "The blank only adds HfO₂ to HfO₂, which should shift nothing, yet its vacuum step lies 0.41 ± 0.05 V from that of the stack with no layer, for an unknown cause. So the zero of these shifts is unsure by about that much, and those from the blank were mostly more negative than the measured ones.", "threshold_shift_of_all_cells_V": {"mean": -0.661, "standard_error": 0.072, "cells": 127, "mean_from_the_stack_with_no_layer": -0.252}, "r2SCAN": {"vacuum_step_hafnia_less_silica_eV": -1.24, "slab_gap_eV": 3.169, "highest_filled_state_shares": {"O": 0.94, "Si": 0.04, "Hf": 0.0, "Po": 0.0, "Mg": 0.01}, "lowest_empty_state_shares": {"O": 0.48, "Si": 0.01, "Hf": 0.05, "Po": 0.46, "Mg": 0.01}, "threshold_shift_V": -0.516, "largest_force_left_eV_per_angstrom": 1.043, "dopants": {"Mg": {"effective_coordination_number": 4.45, "oxygen_bond_angstrom": 2.025, "share_of_its_oxygens_on_Si": 0.5, "share_of_its_oxygens_on_Hf": 0.67}, "Po": {"effective_coordination_number": 3.73, "oxygen_bond_angstrom": 2.089, "share_of_its_oxygens_on_Si": 0.4, "share_of_its_oxygens_on_Hf": 0.45}}, "Si_O_Si_bridges": 36, "oxygens_on_one_Si": 24, "O_O_bonds": 0}, "structure_from_the_learned_potentials": {"cell_angstrom": [10.5, 10.5, 30.0], "elements": "O O O O O O O O O Si O O Si Si O Si Si Si O O O O O O O Si O O O O O Si O O O O O O O O O O Si Si Si O Si O O O Si O O O Si Si O O Si Si Si O Si O Si Si O O Si O Si Si O Hf O O Hf Hf Hf O O Hf Hf O O O O Hf O O O O Hf Hf Hf Hf Hf O O O O Hf Hf O O O Hf O Hf O O O Hf Hf O O Hf O O Hf O Hf O O O Hf Hf O O O O O O Hf O O O O O O O O O O O O O O Po O Po O O Mg O O O Mg O O Mg Po O Mg O O Mg Po O Mg Po O Po O", "tags": "011011101101010001010010001001110010000111001101111111010001000001001111211122121221111211221111112221122222122211212222221212211111221222121111111111111111111111111111111111", "positions_angstrom": [[2.528, 2.356, 7.766], [4.209, 8.245, 13.133], [9.116, 10.37, 10.732], [9.384, 2.866, 5.493], [0.864, 1.031, 13.716], [4.779, 4.114, 13.688], [9.386, 2.614, 14.428], [5.701, 1.542, 8.151], [6.456, 8.382, 10.501], [2.397, 8.478, 9.626], [9.777, 0.232, 5.763], [7.018, 10.111, 17.24], [1.121, 2.605, 8.54], [10.462, 2.312, 13.228], [4.651, 5.591, 5.223], [5.046, 5.304, 8.378], [5.757, 1.38, 6.538], [9.934, 9.462, 9.759], [10.267, 6.33, 7.579], [8.86, 4.94, 19.638], [6.161, 8.542, 7.881], [0.676, 4.146, 8.383], [10.1, 5.485, 17.516], [8.3, 8.687, 6.211], [2.06, 7.514, 8.364], [2.782, 2.344, 6.147], [3.919, 1.772, 9.882], [6.246, 7.569, 5.438], [6.214, 5.723, 7.346], [9.569, 7.877, 10.147], [1.112, 9.485, 9.73], [8.843, 6.504, 17.452], [2.756, 3.814, 5.459], [6.211, 10.37, 6.064], [7.105, 2.048, 13.14], [10.495, 1.789, 7.698], [9.468, 9.701, 8.217], [2.093, 6.323, 6.054], [4.251, 1.66, 5.925], [3.955, 9.01, 9.381], [1.366, 2.364, 10.111], [3.063, 9.046, 15.808], [6.706, 8.83, 6.384], [8.045, 3.649, 6.08], [2.102, 0.114, 13.143], [2.01, 8.525, 18.246], [3.29, 5.213, 6.042], [3.335, 6.642, 17.001], [9.635, 2.198, 11.867], [4.917, 6.599, 9.333], [5.471, 3.792, 15.14], [5.394, 3.986, 9.255], [8.312, 4.479, 12.77], [2.39, 6.313, 13.199], [1.117, 7.121, 7.093], [7.975, 3.269, 13.784], [1.428, 1.684, 5.498], [7.371, 4.934, 5.251], [9.78, 4.975, 8.345], [2.718, 1.929, 10.905], [6.162, 5.963, 5.74], [6.855, 2.518, 6.103], [9.676, 9.382, 6.646], [8.59, 4.231, 7.519], [10.389, 1.69, 6.067], [5.38, 8.178, 9.27], [3.717, 4.89, 7.572], [0.492, 8.458, 6.401], [2.377, 7.914, 16.752], [9.286, 5.147, 9.883], [5.372, 2.361, 9.478], [2.71, 7.798, 12.638], [3.561, 9.057, 24.777], [2.688, 4.392, 13.445], [8.986, 7.685, 18.651], [3.567, 3.143, 17.681], [1.812, 2.656, 24.346], [1.812, 7.905, 24.344], [0.125, 9.406, 19.114], [7.064, 6.616, 24.713], [2.11, 3.253, 20.074], [3.561, 5.241, 23.246], [5.312, 7.904, 24.345], [3.422, 0.446, 13.975], [10.468, 0.138, 21.069], [8.582, 10.055, 14.883], [5.245, 5.514, 19.124], [0.065, 10.491, 23.246], [7.836, 2.435, 18.755], [5.63, 7.776, 15.712], [0.06, 3.806, 24.77], [5.31, 9.371, 22.957], [0.313, 4.234, 19.265], [6.966, 4.09, 19.616], [5.283, 6.891, 20.598], [1.58, 1.512, 20.706], [8.609, 1.536, 20.548], [6.959, 5.554, 21.133], [0.063, 6.617, 24.713], [3.563, 1.366, 24.719], [1.812, 4.12, 22.955], [3.546, 9.761, 19.286], [5.408, 6.529, 17.221], [8.814, 9.375, 22.953], [1.814, 1.394, 22.765], [8.815, 6.646, 22.759], [8.812, 2.654, 24.339], [0.063, 9.058, 24.771], [6.981, 9.459, 19.28], [7.059, 3.805, 24.766], [5.308, 1.392, 22.759], [7.063, 1.365, 24.71], [8.868, 6.684, 20.62], [1.911, 6.737, 20.631], [5.312, 6.643, 22.761], [7.353, 5.892, 17.677], [5.31, 2.655, 24.34], [8.811, 4.123, 22.952], [8.817, 1.395, 22.757], [0.061, 5.24, 23.244], [1.814, 6.642, 22.761], [7.062, 10.489, 23.244], [1.87, 5.585, 18.979], [3.562, 3.808, 24.772], [0.841, 3.2, 17.516], [7.061, 5.24, 23.244], [3.562, 10.49, 23.25], [0.213, 7.947, 20.489], [10.28, 2.599, 20.349], [7.145, 0.106, 21.059], [3.723, 0.539, 17.478], [8.696, 7.228, 15.973], [1.815, 9.369, 22.953], [8.813, 7.907, 24.341], [7.164, 7.94, 20.611], [3.562, 6.615, 24.716], [0.062, 1.366, 24.716], [5.309, 4.122, 22.95], [3.601, 5.556, 21.134], [7.062, 9.056, 24.77], [7.193, 2.846, 21.159], [5.136, 4.851, 16.261], [5.146, 2.942, 19.554], [3.427, 0.405, 21.004], [1.658, 0.267, 19.113], [5.39, 0.23, 19.315], [7.094, 3.741, 15.073], [5.324, 8.19, 18.774], [2.272, 2.242, 16.441], [3.48, 8.112, 20.573], [8.056, 7.109, 11.23], [10.22, 9.664, 16.942], [1.081, 7.292, 16.015], [9.671, 4.096, 11.444], [0.228, 5.48, 21.114], [2.367, 0.521, 11.604], [4.843, 2.318, 15.526], [1.467, 5.427, 16.782], [2.532, 7.678, 11.04], [3.309, 2.981, 12.005], [5.535, 1.528, 20.874], [8.712, 0.575, 16.707], [8.867, 10.478, 19.033], [3.6, 4.3, 19.436], [2.24, 4.097, 15.356], [1.696, 9.011, 13.161], [5.362, 2.611, 12.418], [5.303, 1.838, 17.677], [6.326, 2.058, 10.724], [7.992, 1.213, 11.476], [9.816, 8.403, 14.812], [8.608, 7.901, 12.991], [4.792, 9.364, 14.78], [0.855, 3.668, 12.913]]}, "structure_after_r2SCAN": {"cell_angstrom": [10.5, 10.5, 30.0], "elements": "O O O O O O O O O Si O O Si Si O Si Si Si O O O O O O O Si O O O O O Si O O O O O O O O O O Si Si Si O Si O O O Si O O O Si Si O O Si Si Si O Si O Si Si O O Si O Si Si O Hf O O Hf Hf Hf O O Hf Hf O O O O Hf O O O O Hf Hf Hf Hf Hf O O O O Hf Hf O O O Hf O Hf O O O Hf Hf O O Hf O O Hf O Hf O O O Hf Hf O O O O O O Hf O O O O O O O O O O O O O O Po O Po O O Mg O O O Mg O O Mg Po O Mg O O Mg Po O Mg Po O Po O", "tags": "011011101101010001010010001001110010000111001101111111010001000001001111211122121221111211221111112221122222122211212222221212211111221222121111111111111111111111111111111111", "positions_angstrom": [[2.528, 2.356, 7.766], [4.023, 8.555, 13.206], [9.152, 10.532, 10.689], [9.384, 2.866, 5.493], [0.563, 1.105, 13.632], [4.696, 4.083, 13.855], [9.407, 3.024, 14.342], [5.701, 1.542, 8.151], [6.438, 8.404, 10.492], [2.384, 8.493, 9.628], [9.777, 0.232, 5.763], [6.6, 10.187, 17.128], [1.121, 2.605, 8.54], [10.39, 2.505, 13.135], [4.651, 5.591, 5.223], [5.046, 5.304, 8.378], [5.757, 1.38, 6.538], [9.949, 9.54, 9.768], [10.267, 6.33, 7.579], [8.462, 4.883, 19.545], [6.161, 8.542, 7.881], [0.676, 4.146, 8.383], [9.659, 5.42, 17.395], [8.3, 8.687, 6.211], [2.06, 7.514, 8.364], [2.782, 2.344, 6.147], [3.888, 1.763, 9.886], [6.246, 7.569, 5.438], [6.214, 5.723, 7.346], [9.593, 7.981, 10.258], [1.134, 9.55, 9.721], [8.485, 6.528, 17.32], [2.756, 3.814, 5.459], [6.211, 10.37, 6.064], [7.175, 2.619, 13.019], [10.495, 1.789, 7.698], [9.468, 9.701, 8.217], [2.093, 6.323, 6.054], [4.251, 1.66, 5.925], [3.942, 9.01, 9.374], [1.369, 2.393, 10.118], [2.586, 8.823, 15.666], [6.706, 8.83, 6.384], [8.045, 3.649, 6.08], [1.891, 0.211, 13.214], [1.629, 8.377, 18.149], [3.29, 5.213, 6.042], [2.963, 6.45, 16.86], [9.571, 2.438, 11.775], [4.927, 6.599, 9.338], [5.646, 3.795, 15.184], [5.377, 3.98, 9.268], [8.564, 4.96, 12.658], [2.408, 6.4, 13.266], [1.117, 7.121, 7.093], [8.068, 3.799, 13.674], [1.428, 1.684, 5.498], [7.371, 4.934, 5.251], [9.78, 4.975, 8.345], [2.727, 2.026, 10.937], [6.162, 5.963, 5.74], [6.855, 2.518, 6.103], [9.676, 9.382, 6.646], [8.59, 4.231, 7.519], [10.389, 1.69, 6.067], [5.37, 8.189, 9.266], [3.717, 4.89, 7.572], [0.492, 8.458, 6.401], [1.966, 7.715, 16.662], [9.271, 5.243, 9.844], [5.337, 2.347, 9.471], [2.615, 7.923, 12.678], [3.175, 8.998, 24.64], [2.686, 4.452, 13.481], [8.694, 7.687, 18.521], [3.201, 2.836, 17.444], [1.426, 2.597, 24.21], [1.427, 7.846, 24.208], [-0.249, 9.368, 19.002], [6.678, 6.557, 24.577], [1.734, 3.162, 19.891], [3.175, 5.182, 23.11], [4.926, 7.846, 24.209], [2.976, 0.62, 14.321], [10.113, 0.062, 20.88], [8.209, 10.115, 14.811], [4.845, 5.477, 19.032], [-0.32, 10.433, 23.109], [7.425, 2.385, 18.584], [5.248, 7.737, 15.69], [-0.326, 3.748, 24.634], [4.925, 9.313, 22.82], [-0.1, 4.181, 19.155], [6.544, 4.056, 19.486], [4.886, 6.838, 20.497], [1.224, 1.43, 20.552], [8.226, 1.49, 20.421], [6.56, 5.502, 21.001], [-0.323, 6.558, 24.576], [3.178, 1.308, 24.582], [1.427, 4.062, 22.818], [3.189, 9.663, 19.131], [5.034, 6.442, 17.143], [8.429, 9.317, 22.816], [1.428, 1.335, 22.628], [8.43, 6.588, 22.622], [8.426, 2.595, 24.203], [-0.323, 9.0, 24.634], [6.598, 9.42, 19.183], [6.674, 3.746, 24.63], [4.923, 1.334, 22.622], [6.678, 1.307, 24.573], [8.494, 6.634, 20.493], [1.525, 6.672, 20.491], [4.926, 6.585, 22.625], [6.991, 5.986, 17.632], [4.925, 2.596, 24.204], [8.426, 4.065, 22.815], [8.432, 1.337, 22.62], [-0.324, 5.182, 23.108], [1.429, 6.584, 22.625], [6.677, 10.43, 23.108], [1.468, 5.502, 18.839], [3.176, 3.749, 24.636], [0.419, 3.172, 17.366], [6.675, 5.182, 23.108], [3.176, 10.431, 23.114], [-0.158, 7.896, 20.381], [9.904, 2.53, 20.221], [6.788, 0.052, 20.935], [3.597, 0.191, 17.158], [8.347, 7.287, 15.859], [1.429, 9.31, 22.816], [8.428, 7.848, 24.205], [6.794, 7.882, 20.46], [3.176, 6.557, 24.58], [-0.323, 1.307, 24.58], [4.924, 4.063, 22.814], [3.206, 5.49, 20.995], [6.677, 8.998, 24.633], [6.815, 2.798, 21.009], [5.015, 4.557, 16.452], [4.75, 2.924, 19.416], [3.017, 0.316, 20.859], [1.334, 0.242, 18.883], [5.0, 0.165, 19.272], [7.167, 4.408, 14.894], [4.937, 8.146, 18.647], [1.75, 2.043, 16.36], [3.099, 8.045, 20.438], [8.018, 7.169, 11.206], [9.864, 9.765, 16.852], [0.655, 7.119, 15.942], [9.883, 4.306, 11.358], [-0.149, 5.417, 20.97], [2.403, 0.684, 11.761], [5.638, 2.162, 15.481], [1.009, 5.232, 16.633], [2.486, 7.731, 11.07], [3.358, 3.174, 11.932], [5.139, 1.526, 20.75], [8.305, 0.592, 16.612], [8.469, 10.444, 18.89], [3.212, 4.229, 19.279], [1.975, 3.842, 15.25], [1.497, 9.108, 13.105], [5.393, 2.874, 12.348], [5.008, 1.691, 17.562], [6.267, 2.032, 10.728], [7.999, 1.393, 11.415], [9.496, 8.474, 14.749], [8.422, 8.051, 12.962], [4.422, 9.458, 15.03], [0.914, 3.747, 12.738]]}, "run_times": ["melt and quench of 2 cells with the learned potential PET-MAD, 64 runs (174 atoms): 2,159 to 5,844 s each on 4 vCPUs (AMD EPYC, Intel Xeon).", "r²SCAN relaxation, 128 runs (174 atoms): 508 to 2,954 s each on 16 vCPUs (AMD EPYC, Intel Xeon).", "HSE06 single point, 4 runs (174 atoms): 959 to 1,443 s each on 16 vCPUs (AMD EPYC)."]}